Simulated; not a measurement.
{"material": "amorphous Y₆₀Sr₄₀ oxynitride with 8% N", "family": "amorphous high-κ oxides", "design": {"base": "Y", "second": "Sr", "second_percent": 40, "third": null, "third_percent": 0, "fourth": null, "fourth_percent": 0, "nitrogen": 8}, "nominal_atomic_percent": {"N": 4.44, "O": 51.11, "Sr": 17.78, "Y": 26.67}, "method": "The learned potential PET-MAD-S 1.6 cooled 6 melts of about 99 atoms (starting temperature 3800 to 4300 K) at 84 to 260 K/ps, with its pressure corrected to DFT's, to 45% of their starting temperature, and then to 300 K in a few ps. r²SCAN+rVV10 then relaxed each glass's atoms and volume at 0 K. Springs kept the hot anions from pairing. So fast a quench leaves more disorder than a real glass has, and the composition may really crystallise or unmix. VASP then calculated the cells in r²SCAN+rVV10 at one k-point, without spin. A cell counts as relaxed if no force is over 0.15 eV/Å. A learned potential proposes how the ions follow a strain or a field, and directions in which it slides are pinned. That can leave one cell's modulus a fifth too high. The moduli are Voigt's averages, an upper bound. Neighbours are counted within 1.32 times the cation's usual distance to its three nearest anions, and their means are over the cations. The mean bond length averages each kind of bond's median. The formation energy is from the elements' crystals and molecules, whose runs had their own cutoff and k-meshes, with no correction. The electrons' responses are plain r²SCAN's. The spectrum is of independent electrons on a finer mesh, with the empty bands raised by HSE06's shift. Tauc's line is fitted where α is 30,000 to 200,000 per cm, and no gap is given where it ends well below the cells' lowest transitions. The index is at 633 nm, from ε∞ in a finite field, with that spectrum's dispersion.", "check_against_measurements": {"summary": "Against measurements on dense films and bulk glasses of oxides and oxynitrides, this method's mean error, and its root-mean-square error in a change, were: density 1% low and 5% (45 cases); Young's modulus 18% low and 21% (29 cases); index 1% high and 3% (34 cases); dielectric constant κ 3% low and 37% (76 cases); Tauc gap 13% low and 23% (31 cases, and 1 with no value). Over amorphous materials of all sorts, they were 1% high and 2% for 50 bond lengths, and 1% high and 13% for 53 coordination numbers. No formation energy or thermal conductivity was compared.", "properties": {"density": {"bar": "met", "least_change_taken_as_resolved": "12%"}, "Young's modulus": {"bar": "missed, with an error in a change of 21% (23% among films), against a bar of 11% and 64% for predicting no change", "least_change_taken_as_resolved": "26%"}, "refractive index": {"bar": "missed, with an error in a change of 4.1% among films, against a bar of 3.5% and 19% for predicting no change", "least_change_taken_as_resolved": "7%"}, "dielectric constant κ": {"bar": "missed, with an error in a change of 37% (45% among films), against a bar of 15% and 90% for predicting no change", "least_change_taken_as_resolved": "57%"}, "Tauc gap": {"bar": "missed, with an error in a change of 23%, against a bar of 9% and 39% for predicting no change", "least_change_taken_as_resolved": "26%"}, "mean bond length": {"bar": "missed, with an error in a change of 2.7% among films, against a bar of 2% and 22% for predicting no change", "least_change_taken_as_resolved": "4%"}, "mean coordination number": {"bar": "missed, with an error in a change of 13% (15% among films), against a bar of 10% and 69% for predicting no change", "least_change_taken_as_resolved": "17%"}}}, "density_g_per_cm3": {"mean": 4.814, "standard_error": 0.038, "cells": 6}, "youngs_modulus_gpa": {"mean": 81.097, "standard_error": 1.981, "cells": 6}, "refractive_index": {"mean": 1.991, "standard_error": 0.011, "cells": 4}, "static_dielectric_constant": {"mean": 17.096, "standard_error": 0.612, "cells": 4}, "tauc_gap_ev": {"mean": 3.516, "standard_error": 0.085, "cells": 4}, "mean_coordination": {"mean": 5.669, "standard_error": 0.045, "cells": 6}, "mean_bond_length_angstrom": {"mean": 2.381, "standard_error": 0.003, "cells": 6}, "formation_energy_ev_per_atom": {"mean": -3.273, "standard_error": 0.008, "cells": 6}, "reuss_lower_bound_on_youngs_modulus_gpa": 70.472, "neighbours": {"N": {"Sr": {"number": 1.5, "median_distance_angstrom": 2.639}, "Y": {"number": 3.269, "median_distance_angstrom": 2.293}}, "O": {"Sr": {"number": 1.908, "median_distance_angstrom": 2.531}, "Y": {"number": 2.604, "median_distance_angstrom": 2.267}}, "Sr": {"N": {"number": 0.371, "median_distance_angstrom": 2.639}, "O": {"number": 5.505, "median_distance_angstrom": 2.531}}, "Y": {"N": {"number": 0.538, "median_distance_angstrom": 2.293}, "O": {"number": 4.994, "median_distance_angstrom": 2.267}}}, "spectrum": {"note": "Near and below the gap it includes the defect states that so fast a quench leaves.", "photon_energy_ev": [2.5, 3.0, 3.5, 4.0, 4.5, 5.0, 5.5, 6.0, 6.5], "epsilon_2": [0.005, 0.035, 0.153, 0.21, 0.506, 1.085, 1.483, 1.995, 2.808]}, "notes_on_the_results": {"remarks": ["1 of the 6 melts showed Bragg peaks at first, and ended amorphous only when cooled again, faster.", "HSE06's highest filled and lowest empty levels at Γ, which may be a defect's, lie 3.27, 3.15, 2.94, 2.14 eV apart in the cells. It puts the six levels on each side of the gap 0.84 eV further apart, on average, than r²SCAN does.", "Tauc's line is fitted to the cells' mean r²SCAN spectrum of independent electrons, raised by that much, where α is 30,000 to 200,000 cm⁻¹. α first reaches 10,000 cm⁻¹ at 3.40 eV and 100,000 cm⁻¹ at 4.90 eV.", "The cells' own indices are 1.977, 1.989, 1.974, 2.023, and those cells' mean density is 4.773 g/cm³."]}, "run_times": ["melt and quench on the learned potential PET-MAD-S 1.6 (with VASP's single points, to correct its pressure), 6 runs (97 to 101 atoms): 6,452 to 10,009 s each on 4 vCPUs (AMD EPYC).", "r²SCAN+rVV10 relaxation in VASP, 6 runs (97 to 101 atoms): 410 to 2,840 s each on 16 vCPUs (AMD EPYC).", "r²SCAN response to a field in VASP, 4 runs (97 to 101 atoms): 2,995 to 5,240 s each on 16 vCPUs (AMD EPYC).", "r²SCAN+rVV10 force constants in VASP, 4 runs (97 to 101 atoms): 699 to 1,219 s each on 16 vCPUs (AMD EPYC, Intel Xeon).", "r²SCAN+rVV10 elastic constants in VASP, 6 runs (97 to 101 atoms): 1,110 to 1,908 s each on 16 vCPUs (AMD EPYC).", "HSE06 levels in VASP, 4 runs (97 to 101 atoms): 392 to 813 s each on 16 vCPUs (AMD EPYC, Intel Xeon).", "r²SCAN optical spectrum in VASP, 4 runs (97 to 101 atoms): 1,284 to 1,850 s each on 16 vCPUs (AMD EPYC)."]}